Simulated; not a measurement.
{"formula": "ZnIn2Te4", "space_group": "I-4", "property": "an insulator's quasiparticle gap, with spin–orbit coupling", "method": {"name": "G₀W₀ with spin–orbit coupling, starting from the crystal as relaxed in r²SCAN+rVV10", "program": "dft", "run_in": "G₀W₀ with spin–orbit coupling", "as_run": ["G₀W₀ from r²SCAN, by the DFT code, on the structure that r²SCAN+rVV10 relaxed in the DFT code, with the screening's full dependence on frequency and without phonons. Each band edge is then moved as spin–orbit coupling moves it in r²SCAN."], "by_quantity": ["band gap, least direct gap: G₀W₀ from r²SCAN, plus r²SCAN's shift by spin–orbit coupling"], "in_general": "One step of many-body perturbation theory corrects the band edges, usually r²SCAN's. With elements beyond Ni, each then moves as spin–orbit coupling moves it in r²SCAN. Excitons and phonons are left out. On 23 heavy-atom crystals it missed measured gaps by 0.2 eV on average and 0.9 at worst, mostly too wide. Beyond those, CsF's was 0.8 too narrow. Copper's filled d levels make gaps about 1 eV too narrow, probably partly because our basis is incomplete. The DFT code calculates the quasiparticle levels, and r²SCAN's with and without the coupling. Our own scripts extrapolate the first in plane waves and k-points, interpolate them onto the crystal's denser bands, and add the coupling's effect.", "caveats": ["No parameter was fitted to measurement, but r²SCAN is G₀W₀'s usual start here because it came nearest to measured gaps in tests, which may have included this crystal."]}, "notes": ["G₀W₀ from r²SCAN, by the DFT code, on the structure that r²SCAN+rVV10 relaxed in the DFT code, with the screening's full dependence on frequency and without phonons. Each band edge is then moved as spin–orbit coupling moves it in r²SCAN."], "values": {"band_gap_by_G₀W₀_plus_r²SCAN's_shift_by_spin–orbit_coupling_in_eV": 1.67, "least_direct_gap_by_G₀W₀_plus_r²SCAN's_shift_by_spin–orbit_coupling_in_eV": 1.67, "excess_of_the_least_direct_gap_over_the_band_gap_by_G₀W₀_plus_r²SCAN's_shift_by_spin–orbit_coupling_in_eV": 0}, "structure": {"cell": {"a": 6.157, "c": 12.335}, "sites": [["Zn", "2a", 0, 0, 0], ["In", "2b", 0, 0, 0.5], ["In", "2c", 0, 0.5, 0.25], ["Te", "8g", 0.2134, 0.2648, 0.8676]], "relaxed_in": "r²SCAN+rVV10", "starting_structure": "a calculated one from the Materials Project"}, "notes_on_the_results": {"notes": ["Band gap in G₀W₀, with spin–orbit coupling: 1.67 eV, direct, at Γ. Without the coupling the band gap is 1.94 eV. The steps and the error that follow are of that gap.", "In r²SCAN without rVV10, G₀W₀'s two edge states lie 1.40 eV apart. With bare exact exchange in place of r²SCAN's exchange and correlation they would lie 6.5 eV apart, so screening takes back 4.6 eV. The quasiparticles' weights Z are 0.77 at the top and 0.79 at the bottom.", "Convergence: 64 k-points, with the screening and the empty bands cut off at 100 eV, give an unconverged 1.92 eV. Extrapolating the mesh, from 32 and 64 points, changes that by +0.01 eV. Extrapolating the basis, by runs with harder PAW files and cutoffs of up to 260 eV on a coarser mesh, and by a remainder that is fitted to higher cutoffs in small cells, changes it by +0.01 eV. The numerical error is about ±0.05 eV, mostly from the basis."], "on_the_method": {"caveats": ["The numerical error is about ±0.05 eV, mostly from the basis."], "uncertainty_of_the_calculation": {"band gap": "0.05 eV"}}}, "run_times": {"this_calculation": ["G₀W₀@r²SCAN quasiparticle energies with their ground state, 3 runs (7 atoms): from 25 s (32 k-points, 582 bands, 100 eV screening cutoff) to 56 s (4 k-points, 2,289 bands, 260 eV screening cutoff) on 16 vCPUs (AMD EPYC), summing to 1.8 min.", "G₀W₀@r²SCAN quasiparticle energies with their ground state, 3 runs (7 atoms, 4 k-points): from 14 s (582 bands, 100 eV screening cutoff) to 44 s (1,188 bands, 165 eV screening cutoff) on 4 vCPUs, summing to 84 s.", "r²SCAN+rVV10 single point with band energies (7 atoms, 36 k-points, bands at 11 k-points): 5 s on 4 vCPUs (AMD EPYC 9R45).", "r²SCAN single point, 2 runs (7 atoms): 5 s (36 k-points) and 62 s (200 k-points) on 4 vCPUs.", "r²SCAN single point with band energies, 2 runs (7 atoms, 36 k-points): 14 s (bands at 18 k-points) and 30 s (bands at 62 k-points) on 4 vCPUs.", "r²SCAN+SOC single point with band energies (7 atoms, 36 k-points, with a search for the band edges over many further k-points): 6 s on 16 vCPUs (AMD EPYC).", "Together these used 43 vCPU-minutes."]}}